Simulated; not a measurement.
{"formula": "C12H16Cl5N2Sb", "space_group": "P-1", "property": "orbital make-up of the electronic states", "method": {"name": "r²SCAN+rVV10, with Löwdin's projections of the states", "program": "our DFT code", "known_error": "In our tests on 61 crystals, our DFT code and VASP agreed within 0.05 eV on a centre and 1 point on a share nine times in ten, but another choice of orbitals often changes a share by 10 to 60% of itself, and typically moves a centre by 0.1 eV, or by 0.3 for an early metal's d and 0.7 for a metal's p."}, "notes": ["Our DFT code projects the states on free atoms' orbitals, made orthogonal by Löwdin's method, and our own script averages over energy, so counts and shares are approximate.", "A shell's centre is the mean energy of the middle 80% of its filled states, over all its element's atoms, and its marks are the means around their 10% and 90% points. Its count includes its share of the bonds, so a formally empty shell has one too.", "Energies are from the valence-band top, and states are counted down to −12 eV, or −17 for Sb 5s. A shell may have gaps between its marks, so its centre is a mean and needn't be a level. Weight in a distant band can pull a mark far out, and the centre too.", "The shares of the highest filled and the lowest empty state are means over any states that are degenerate with them. Those within 0.3 eV can differ, since a flatter band nearby can outweigh that state.", "The rest of the states lies in shells that aren't named, such as most elements' outer s, or in no orbital, as between the atoms.", "These states are calculated without spin–orbit coupling, which would split Sb 5p.", "The remaining notes are on the crystal's structure and ground state.", "In a crystal of molecules, the gap in r²SCAN+rVV10 was typically 35 to 45% narrower than by G₀W₀ in our tests."], "caution": "Some of these results are doubtful; see the notes after them.", "values": {"filled_shells": {"N 2p": {"electrons_per_atom": 3.0, "centre_eV": -7.03, "lower_mark_eV": -10.3, "upper_mark_eV": -3.0}, "H 1s": {"electrons_per_atom": 0.6, "centre_eV": -6.29, "lower_mark_eV": -10.4, "upper_mark_eV": -4.0}, "Sb 5s": {"electrons_per_atom": 1.9, "centre_eV": -7.07, "lower_mark_eV": -12.4, "upper_mark_eV": -0.2}, "Sb 5p": {"electrons_per_atom": 1.6, "centre_eV": -3.8, "lower_mark_eV": -4.2, "upper_mark_eV": -3.0}, "C 2p": {"electrons_per_atom": 2.7, "centre_eV": -5.49, "lower_mark_eV": -9.1, "upper_mark_eV": -2.4}, "Cl 3p": {"electrons_per_atom": 5.5, "centre_eV": -2.13, "lower_mark_eV": -3.9, "upper_mark_eV": -1.2}}, "shares_within_0.3_eV_of_the_valence_band_top_percent": {"Cl 3p": 73, "Sb 5s": 21, "Sb 5p": 3, "C 2p": 1, "the rest": 1}, "shares_within_0.3_eV_of_the_conduction_band_bottom_percent": {"C 2p": 70, "N 2p": 21, "H 1s": 4, "Sb 5p": 1, "Cl 3p": 1, "the rest": 4}, "shares_of_the_highest_filled_state_percent": {"Cl 3p": 75, "Sb 5s": 22, "Sb 5p": 2, "the rest": 1}, "shares_of_the_lowest_empty_state_percent": {"C 2p": 70, "N 2p": 23, "H 1s": 4, "the rest": 4}}, "structure": {"cell": {"a": 9.002, "b": 10.258, "c": 10.254, "alpha": 99.06, "beta": 110.68, "gamma": 96.91}, "sites": [["N", "2i", 0.1396, 0.4258, 0.3513], ["N", "2i", 0.2815, 0.1593, 0.109], ["H", "2i", 0.0171, -0.0065, 0.391], ["H", "2i", 0.0333, 0.4926, 0.7871], ["H", "2i", 0.0595, 0.1355, 0.7637], ["H", "2i", 0.0893, 0.8397, 0.8951], ["H", "2i", 0.1033, 0.2303, 0.5713], ["H", "2i", 0.1091, 0.267, 0.0143], ["H", "2i", 0.1532, 0.9935, 0.7585], ["H", "2i", 0.2292, 0.4674, 0.321], ["H", "2i", 0.1827, 0.7503, 0.414], ["H", "2i", 0.2537, 0.5976, 0.7199], ["H", "2i", 0.2727, 0.9407, 0.314], ["H", "2i", 0.2526, 0.8708, 0.5758], ["H", "2i", 0.3076, 0.3418, 0.4917], ["H", "2i", 0.36, 0.2024, 0.0686], ["H", "2i", 0.334, 0.7223, 0.5683], ["H", "2i", 0.45, 0.0493, 0.2058], ["Sb", "2i", 0.4281, 0.6443, 0.1267], ["C", "2i", 0.0124, 0.5554, 0.7094], ["C", "2i", 0.0297, 0.1342, 0.1323], ["C", "2i", 0.0372, 0.0263, 0.7256], ["C", "2i", 0.0658, 0.2884, 0.4899], ["C", "2i", 0.0759, 0.0417, 0.2184], ["C", "2i", 0.095, 0.6956, 0.5707], ["C", "2i", 0.1359, 0.1933, 0.0799], ["C", "2i", 0.1319, 0.6149, 0.6713], ["C", "2i", 0.1815, 0.3496, 0.4488], ["C", "2i", 0.2308, 0.0122, 0.2488], ["C", "2i", 0.2234, 0.7625, 0.5298], ["C", "2i", 0.3314, 0.0711, 0.1912], ["Cl", "2i", 0.152, 0.6636, 0.1386], ["Cl", "2i", 0.2783, 0.3754, 0.8847], ["Cl", "2i", 0.4027, 0.8234, 0.966], ["Cl", "2i", 0.4366, 0.1699, 0.6614], ["Cl", "2i", 0.4625, 0.4707, 0.299]], "relaxed_in": "r²SCAN+rVV10", "starting_structure": "a measured one from the Crystallography Open Database"}, "ground_state": {"method": "r²SCAN+rVV10", "program": "our DFT code", "energy_above_hull_meV_per_atom": 126, "magnetic_order": "none"}, "notes_on_the_results": {"notes": ["What a shell has below the lowest energy that is counted, as in the 2s bands of N, O and F, is left out, so its count can be short. That limit may run through a band here, so the marks and centres of N 2p and H 1s may depend on it.", "The remaining notes are on the crystal's structure and ground state.", "Its volume ends 7% smaller than in the measured structure from which it began. The calculation leaves out thermal and zero-point expansion."]}, "run_times": {"this_property": ["Our DFT code, r²SCAN+rVV10 single point with density of states (72 atoms, 3×3×3 k-mesh, 252-point k-mesh for the density of states): 3.8 min on 16 vCPUs (Intel Xeon)."]}}